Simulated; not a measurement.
{"material": "amorphous SiO₂/largely crystalline HfO₂ with an oxide layer of 75% Li and 25% Pr", "family": "dipole layers between amorphous silica and largely crystalline hafnia", "design": {"dopant": "Pr", "codopant": "Li", "share": 75}, "added_cations_1e14_per_cm2": {"Li": 5.44, "Pr": 1.81}, "method": "Learned potentials made this structure. NEP89 quenched the two films, and PET-MAD relaxed them, and then, with every mass set to 25 u, melted the middle of the stack at 5000 K, held it at 3200 K for 4.5 ps, cooled it to 1400 K in 9 ps and then to 100 K, and relaxed it. r²SCAN in our DFT code at 500 eV (PAW, Γ point, dipole correction) then relaxed it for up to 12 steps, towards 0.12 eV/Å. Atoms tagged 0 stayed where the potentials put them, and those tagged 2 moved as one body. The undoped stacks' and crystalline oxides' values were calculated beforehand in our DFT code, with the same PAW files. A threshold shift is the vacuum step of a blank, which is the same stack with a layer of HfO₂, less this stack's. The learned potential is poor for open 4f shells, so it melted La in place of Pr, and only the DFT relaxation tells the two apart. There Pr is trivalent, with its 4f electrons held in the core, so their levels are left out of the gap.", "check_against_measurements": "This method missed its check: for six elements, differences between mean shifts were 0.32 V off, where 0.25 was allowed and predicting no change gives 0.44. That supports a large change's direction, and not its size. The other quantities are unchecked. No measured shift was compared for Li. No measured shift was compared for Pr.", "limits": "There is no silicon channel, gate metal or fixed charge, and the layer was put at the interface by hand. The potentials have no explicit long-range electrostatics. PET-MAD's energies favour large dipoles more than r²SCAN's do, so it probably exaggerates differences between layers. The slab's free faces can set its gap. The melt's height is fixed by an assumed volume for each oxide, which the added thickness mostly repeats.", "note": "This is one small glass. Its step scatters from glass to glass by 0.6 to 1.2 V, depending on the layer, so only the mean of many is a prediction. A state's shares are as our DFT code divides it among the atoms, and another division would give other shares.", "caution": "Some of these results are doubtful; see the notes after them.", "zero_of_the_shifts": "The blank only adds HfO₂ to HfO₂, which should shift nothing, yet its vacuum step lies 0.26 ± 0.05 V from that of the stack with no layer, for an unknown cause. So the zero of these shifts is unsure by about that much, and those from the blank were mostly more negative than the measured ones.", "threshold_shift_of_all_cells_V": {"mean": -0.906, "standard_error": 0.068, "cells": 128, "mean_from_the_stack_with_no_layer": -0.641}, "r2SCAN": {"vacuum_step_hafnia_less_silica_eV": -0.258, "slab_gap_eV": 3.742, "highest_filled_state_shares": {"O": 0.95, "Si": 0.01, "Hf": 0.01, "Pr": 0.01, "Li": 0.02}, "lowest_empty_state_shares": {"O": 0.67, "Si": 0.31, "Hf": 0.0, "Pr": 0.0, "Li": 0.02}, "threshold_shift_V": -1.745, "largest_force_left_eV_per_angstrom": 0.1, "dopants": {"Li": {"effective_coordination_number": 3.34, "oxygen_bond_angstrom": 2.0, "share_of_its_oxygens_on_Si": 0.8, "share_of_its_oxygens_on_Hf": 0.35}, "Pr": {"effective_coordination_number": 4.81, "oxygen_bond_angstrom": 2.377, "share_of_its_oxygens_on_Si": 0.9, "share_of_its_oxygens_on_Hf": 0.2}}, "Si_O_Si_bridges": 40, "oxygens_on_one_Si": 16, "O_O_bonds": 0}, "structure_from_the_learned_potentials": {"cell_angstrom": [10.5, 10.5, 29.0], "elements": "O O Si O Si Si Si O O O O Si O O O O O O O Si O Si O Si O Si Si O O Si O Si O O O O O Si O O Si O Si Si O O Si O O O O Si Si O O O Si O Si O O O O O O O O Si O Si Si O Hf O O Hf O Hf O O Hf O Hf O O O O O Hf Hf O O Hf O O O O Hf O O Hf O O O O O O O Hf Hf O O O O Hf O Hf O Hf Hf O O Hf Hf Hf O O Hf O O Hf O Hf O O O O Hf O Hf O O O O O Pr Li Li Li Li O O Li O O O Li Pr", "tags": "01110001101101101001010101101101101111000100010111111011000110001001110122111111122221211221121121211211112212212122222112221121222221112211212111111111111111", "positions_angstrom": [[1.367, 3.552, 9.389], [10.182, 2.54, 11.364], [6.704, 5.136, 9.928], [4.877, 5.596, 15.466], [2.68, 0.043, 7.594], [1.785, 3.06, 7.893], [7.221, 2.867, 6.278], [5.028, 7.083, 13.19], [9.045, 9.21, 11.375], [1.906, 1.447, 7.826], [6.53, 8.655, 11.626], [4.326, 0.417, 14.775], [5.672, 4.278, 8.981], [0.811, 10.499, 11.851], [8.525, 4.829, 16.576], [3.459, 10.0, 8.94], [1.868, 2.502, 12.106], [0.466, 3.497, 6.968], [2.461, 7.602, 8.92], [0.31, 2.896, 16.209], [6.526, 1.433, 5.877], [0.137, 8.219, 16.44], [8.234, 2.994, 7.63], [7.562, 9.68, 10.943], [9.153, 5.465, 6.9], [5.908, 6.328, 14.449], [6.799, 1.043, 13.088], [6.089, 9.77, 7.111], [7.281, 0.685, 11.536], [5.381, 7.516, 11.669], [8.081, 5.749, 9.219], [0.164, 9.133, 11.244], [1.34, 5.028, 11.352], [5.876, 3.805, 6.491], [1.001, 1.457, 16.435], [0.881, 7.805, 11.781], [5.904, 6.28, 10.754], [1.082, 3.501, 10.99], [10.291, 7.312, 8.213], [7.688, 7.738, 7.688], [4.943, 3.433, 7.802], [8.009, 0.525, 14.019], [8.811, 6.591, 8.021], [9.366, 3.856, 6.748], [3.839, 0.305, 6.446], [3.985, 8.17, 11.061], [5.399, 0.698, 6.843], [3.424, 1.757, 14.637], [6.92, 2.644, 13.171], [6.815, 5.175, 13.604], [0.01, 1.191, 13.885], [0.901, 6.251, 12.403], [6.261, 4.02, 12.589], [5.242, 8.067, 8.901], [7.116, 4.087, 11.124], [2.036, 6.259, 13.533], [3.756, 8.474, 9.472], [8.5, 3.417, 5.358], [6.584, 8.789, 8.278], [3.392, 9.588, 14.682], [0.774, 6.716, 16.574], [1.533, 9.385, 7.298], [3.312, 3.668, 7.591], [7.314, 9.8, 9.327], [5.415, 0.391, 13.486], [0.505, 9.265, 9.69], [5.182, 1.82, 8.033], [9.235, 1.01, 14.974], [4.692, 4.015, 12.524], [0.567, 1.491, 12.386], [1.046, 8.33, 8.476], [9.883, 5.873, 12.669], [8.448, 9.676, 22.107], [4.95, 0.611, 23.634], [4.852, 6.862, 19.722], [1.63, 0.291, 18.126], [1.419, 9.428, 19.806], [4.846, 5.539, 18.135], [8.466, 9.392, 19.961], [3.389, 9.48, 17.978], [10.436, 2.81, 19.531], [10.195, 5.544, 21.826], [1.443, 4.425, 22.111], [3.198, 0.288, 21.823], [3.196, 5.535, 21.816], [1.258, 9.368, 16.563], [10.198, 0.293, 21.815], [9.01, 10.462, 16.16], [1.514, 5.55, 18.107], [6.698, 7.011, 23.208], [1.446, 0.61, 23.636], [4.899, 4.218, 19.938], [5.038, 0.228, 18.138], [1.443, 3.052, 23.585], [9.693, 8.509, 17.81], [6.423, 4.025, 17.946], [4.942, 3.053, 23.589], [8.135, 5.349, 18.372], [3.195, 3.009, 21.629], [6.644, 9.314, 17.956], [6.514, 2.828, 19.541], [8.445, 5.864, 23.642], [0.317, 3.632, 17.681], [1.489, 4.19, 19.947], [1.531, 6.901, 19.653], [3.277, 1.442, 17.916], [10.196, 8.266, 21.628], [6.696, 8.265, 21.625], [6.578, 8.014, 19.514], [10.197, 7.014, 23.214], [4.947, 5.862, 23.63], [4.975, 9.426, 19.977], [10.198, 3.017, 21.628], [8.452, 3.769, 19.802], [3.198, 7.008, 23.204], [3.197, 8.261, 21.62], [10.198, 1.76, 23.209], [6.698, 0.292, 21.818], [6.698, 1.758, 23.213], [3.224, 2.847, 19.425], [9.959, 1.056, 18.658], [8.448, 0.61, 23.635], [1.447, 9.675, 22.107], [3.197, 1.758, 23.213], [10.083, 7.683, 19.647], [3.19, 4.236, 17.887], [8.446, 8.305, 23.581], [3.191, 8.115, 19.466], [4.946, 8.303, 23.578], [8.449, 3.052, 23.583], [4.946, 4.42, 22.11], [6.698, 5.54, 21.819], [8.447, 4.427, 22.113], [9.748, 8.185, 15.113], [7.093, 1.346, 18.308], [8.224, 6.835, 19.923], [1.449, 8.304, 23.58], [4.948, 9.674, 22.107], [4.924, 1.639, 19.704], [8.449, 10.336, 18.12], [1.449, 5.863, 23.637], [1.587, 1.666, 19.744], [6.692, 3.013, 21.632], [0.919, 3.918, 15.147], [9.223, 2.488, 15.673], [3.139, 4.072, 14.292], [7.945, 8.896, 15.222], [3.109, 7.961, 13.571], [1.812, 0.3, 15.108], [7.53, 3.252, 16.462], [6.599, 6.608, 17.948], [3.242, 6.798, 17.773], [3.053, 8.561, 16.332], [5.225, 0.431, 16.142], [10.065, 5.855, 18.719], [7.052, 7.291, 14.964], [8.256, 2.521, 11.002], [9.207, 5.947, 14.78]]}, "structure_after_r2SCAN": {"cell_angstrom": [10.5, 10.5, 29.0], "elements": "O O Si O Si Si Si O O O O Si O O O O O O O Si O Si O Si O Si Si O O Si O Si O O O O O Si O O Si O Si Si O O Si O O O O Si Si O O O Si O Si O O O O O O O O Si O Si Si O Hf O O Hf O Hf O O Hf O Hf O O O O O Hf Hf O O Hf O O O O Hf O O Hf O O O O O O O Hf Hf O O O O Hf O Hf O Hf Hf O O Hf Hf Hf O O Hf O O Hf O Hf O O O O Hf O Hf O O O O O Pr Li Li Li Li O O Li O O O Li Pr", "tags": "01110001101101101001010101101101101111000100010111111011000110001001110122111111122221211221121121211211112212212122222112221121222221112211212111111111111111", "positions_angstrom": [[1.367, 3.552, 9.389], [10.17, 2.738, 11.358], [6.681, 5.183, 9.929], [4.922, 5.814, 15.454], [2.68, 0.043, 7.594], [1.785, 3.06, 7.893], [7.221, 2.867, 6.278], [5.071, 7.202, 13.178], [9.063, 9.339, 11.374], [1.906, 1.447, 7.826], [6.557, 8.716, 11.613], [4.317, 0.644, 14.739], [5.672, 4.278, 8.981], [0.79, 10.707, 11.759], [8.486, 5.182, 16.519], [3.459, 10.0, 8.94], [1.872, 2.714, 12.081], [0.466, 3.497, 6.968], [2.461, 7.602, 8.92], [0.246, 3.282, 16.147], [6.526, 1.433, 5.877], [0.072, 8.657, 16.381], [8.234, 2.994, 7.63], [7.571, 9.762, 10.941], [9.153, 5.465, 6.9], [5.978, 6.51, 14.434], [6.838, 1.179, 13.065], [6.089, 9.77, 7.111], [7.263, 0.775, 11.504], [5.398, 7.59, 11.651], [8.081, 5.749, 9.219], [0.183, 9.278, 11.253], [1.308, 5.241, 11.192], [5.876, 3.805, 6.491], [0.938, 1.845, 16.383], [0.906, 7.991, 11.869], [5.883, 6.347, 10.719], [1.069, 3.686, 10.97], [10.291, 7.312, 8.213], [7.688, 7.738, 7.688], [4.943, 3.433, 7.802], [8.087, 0.687, 13.952], [8.811, 6.591, 8.021], [9.366, 3.856, 6.748], [3.839, 0.305, 6.446], [3.996, 8.234, 11.058], [5.399, 0.698, 6.843], [3.346, 1.928, 14.537], [7.003, 2.778, 13.144], [6.892, 5.333, 13.626], [0.052, 1.414, 13.855], [0.961, 6.387, 12.368], [6.309, 4.168, 12.639], [5.242, 8.067, 8.901], [7.11, 4.193, 11.148], [2.17, 6.344, 13.418], [3.756, 8.474, 9.472], [8.5, 3.417, 5.358], [6.584, 8.789, 8.278], [3.436, 9.781, 14.688], [0.678, 7.127, 16.475], [1.533, 9.385, 7.298], [3.312, 3.668, 7.591], [7.314, 9.8, 9.327], [5.438, 0.579, 13.476], [0.505, 9.265, 9.69], [5.182, 1.82, 8.033], [9.258, 1.308, 14.925], [4.744, 4.164, 12.625], [0.584, 1.688, 12.35], [1.046, 8.33, 8.476], [9.969, 5.973, 12.702], [8.364, 10.129, 22.045], [4.866, 1.064, 23.572], [4.767, 7.304, 19.658], [1.566, 0.726, 18.09], [1.338, 9.861, 19.754], [4.774, 5.964, 18.082], [8.398, 9.815, 19.907], [3.318, 9.92, 17.94], [10.349, 3.245, 19.479], [10.111, 5.997, 21.763], [1.359, 4.878, 22.049], [3.114, 0.741, 21.76], [3.112, 5.988, 21.754], [1.216, 9.774, 16.517], [10.114, 0.746, 21.752], [8.979, 10.844, 16.162], [1.43, 5.97, 18.036], [6.613, 7.464, 23.145], [1.361, 1.063, 23.573], [4.817, 4.668, 19.871], [4.969, 0.657, 18.114], [1.359, 3.505, 23.523], [9.633, 8.918, 17.755], [6.335, 4.443, 17.878], [4.858, 3.506, 23.527], [8.059, 5.768, 18.287], [3.111, 3.462, 21.567], [6.582, 9.74, 17.908], [6.436, 3.27, 19.483], [8.36, 6.317, 23.579], [0.236, 4.026, 17.615], [1.401, 4.631, 19.874], [1.455, 7.331, 19.566], [3.211, 1.887, 17.858], [10.112, 8.72, 21.566], [6.612, 8.718, 21.562], [6.507, 8.437, 19.456], [10.113, 7.467, 23.151], [4.863, 6.315, 23.568], [4.907, 9.869, 19.916], [10.114, 3.47, 21.565], [8.371, 4.209, 19.736], [3.113, 7.462, 23.142], [3.113, 8.714, 21.558], [10.114, 2.213, 23.147], [6.614, 0.745, 21.755], [6.614, 2.211, 23.15], [3.144, 3.284, 19.369], [9.876, 1.494, 18.622], [8.364, 1.063, 23.573], [1.362, 10.128, 22.044], [3.113, 2.211, 23.151], [10.001, 8.102, 19.598], [3.108, 4.663, 17.815], [8.362, 8.758, 23.518], [3.11, 8.544, 19.41], [4.862, 8.756, 23.516], [8.365, 3.505, 23.52], [4.862, 4.873, 22.048], [6.614, 5.993, 21.757], [8.363, 4.88, 22.05], [9.714, 8.616, 15.029], [7.034, 1.779, 18.282], [8.147, 7.252, 19.863], [1.365, 8.757, 23.517], [4.864, 10.127, 22.044], [4.846, 2.087, 19.656], [8.376, 10.766, 18.09], [1.365, 6.316, 23.574], [1.511, 2.108, 19.684], [6.608, 3.466, 21.57], [0.915, 4.301, 15.12], [9.202, 2.836, 15.525], [3.195, 4.3, 14.395], [7.896, 9.229, 15.152], [3.183, 8.101, 13.637], [1.817, 0.666, 15.084], [7.468, 3.657, 16.382], [6.521, 7.033, 17.887], [3.166, 7.235, 17.684], [2.979, 8.907, 16.358], [5.195, 0.814, 16.104], [9.987, 6.281, 18.64], [7.103, 7.525, 14.901], [8.257, 2.665, 11.138], [9.272, 6.354, 14.779]]}, "notes_on_the_results": {"known_limit": "Where our DFT code holds a lanthanide's 4f shell in the core, it uses pslibrary's PAW files with an added f projector. That projector was set by agreement with VASP, so a repeat in VASP isn't wholly independent. "}, "run_times": ["melt and quench of 2 cells with the learned potential PET-MAD, 64 runs (158 atoms): 2,025 to 6,160 s each on 4 vCPUs (AMD EPYC, Intel Xeon).", "r²SCAN relaxation in our DFT code, 128 runs (158 atoms): 114 to 981 s each on 16 vCPUs (AMD EPYC, Intel Xeon).", "HSE06 single point in our DFT code, 4 runs (158 atoms): 711 to 928 s each on 16 vCPUs (Intel Xeon)."]}